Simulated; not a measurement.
{"formula": "C10H8CoN6O4S2", "space_group": "P-1", "property": "infrared spectrum", "method": {"name": "r²SCAN+rVV10, from the harmonic vibrations at Γ and the Born charges, with those charges from Berry phases, and with the electronic permittivity in HSE06", "program": "dft", "known_error": "In our tests of r²SCAN on 200 measured infrared and Raman lines of 41 crystals, half of the frequencies were within 1.6% and nine in ten within 7%, soft ones worst, but no intensity was compared with a measurement; none of those tests was on a magnet."}, "notes": ["In our tests HSE06's electronic permittivity was 5% below the measured one in MnO, and 7 to 25% below PBEsol+U's in four oxides.", "By symmetry, the optical modes are 45Ag, seen in Raman spectra alone; and 45Au, seen in infrared spectra alone.", "Only a few kinds of bond are examined in naming a mode's motion, so it may also stretch others.", "The lines are at their harmonic, transverse frequencies. Stability away from Γ wasn't calculated. Intensities are areas, averaged over directions and for a mole of the formula as it's written. A relative one has the largest as 100, and is null where symmetry forbids the line. Only the main shares of the kinetic energy are given.", "Harmonic stretches of bonds to H lie several per cent above the real ones.", "The remaining notes are on the crystal's structure and ground state.", "Without a U, the gap in r²SCAN+rVV10 of a compound with moments on an open d shell can be several times too narrow.", "r²SCAN+rVV10 can choose the wrong magnetic order, or give one to a crystal that really has none."], "values": {"infrared_active_lines": 45, "strongest_line_cm-1": 2087, "its_intensity_km_per_mol": 2866, "total_intensity_km_per_mol": 11441, "highest_polar_longitudinal_frequency_cm-1": 3228, "lines": [{"frequency_cm-1": 58, "symmetry": "Au", "relative_intensity": 0, "raman_active": false, "kinetic_energy": "S 73%"}, {"frequency_cm-1": 69, "symmetry": "Ag", "relative_intensity": null, "raman_active": true, "kinetic_energy": "S 62%, C 20%", "motion": "shifts SCN groups"}, {"frequency_cm-1": 86, "symmetry": "Au", "relative_intensity": 0, "raman_active": false, "kinetic_energy": "S 61%"}, {"frequency_cm-1": 96, "symmetry": "Ag", "relative_intensity": null, "raman_active": true, "kinetic_energy": "O 51%, C 19%", "motion": "turns C₄H₄O₂N₂ groups"}, {"frequency_cm-1": 109, "symmetry": "Au", "relative_intensity": 0, "raman_active": false, "kinetic_energy": "C 38%, N 27%, O 24%", "motion": "shifts C₄H₄O₂N₂ groups"}, {"frequency_cm-1": 111, "symmetry": "Au", "relative_intensity": 0, "raman_active": false, "kinetic_energy": "C 38%, N 27%, O 17%", "motion": "shifts C₄H₄O₂N₂ groups"}, {"frequency_cm-1": 120, "symmetry": "Ag", "relative_intensity": null, "raman_active": true, "kinetic_energy": "S 50%, C 26%", "motion": "shifts SCN groups"}, {"frequency_cm-1": 121, "symmetry": "Ag", "relative_intensity": null, "raman_active": true, "kinetic_energy": "S 55%, N 17%"}, {"frequency_cm-1": 130, "symmetry": "Ag", "relative_intensity": null, "raman_active": true, "kinetic_energy": "C 57%, O 18%", "motion": "turns C₄H₄O₂N₂ groups"}, {"frequency_cm-1": 134, "symmetry": "Au", "relative_intensity": 0, "raman_active": false, "kinetic_energy": "C 44%, N 24%", "motion": "shifts C₄H₄O₂N₂ groups"}, {"frequency_cm-1": 143, "symmetry": "Ag", "relative_intensity": null, "raman_active": true, "kinetic_energy": "C 44%, O 22%", "motion": "turns C₄H₄O₂N₂ groups"}, {"frequency_cm-1": 146, "symmetry": "Au", "relative_intensity": 0, "raman_active": false, "kinetic_energy": "C 39%, N 21%, S 17%"}, {"frequency_cm-1": 172, "symmetry": "Ag", "relative_intensity": null, "raman_active": true, "kinetic_energy": "C 46%, N 26%", "motion": "turns C₄H₄O₂N₂ groups"}, {"frequency_cm-1": 173, "symmetry": "Ag", "relative_intensity": null, "raman_active": true, "kinetic_energy": "N 60%, C 20%"}, {"frequency_cm-1": 187, "symmetry": "Ag", "relative_intensity": null, "raman_active": true, "kinetic_energy": "S 30%, N 23%, C 23%"}, {"frequency_cm-1": 190, "symmetry": "Au", "relative_intensity": 2, "raman_active": false, "kinetic_energy": "Co 40%, C 26%, O 16%"}, {"frequency_cm-1": 196, "symmetry": "Au", "relative_intensity": 2, "raman_active": false, "kinetic_energy": "C 37%, Co 27%, N 22%"}, {"frequency_cm-1": 201, "symmetry": "Au", "relative_intensity": 3, "raman_active": false, "kinetic_energy": "N 44%, C 30%, Co 19%"}, {"frequency_cm-1": 208, "symmetry": "Ag", "relative_intensity": null, "raman_active": true, "kinetic_energy": "N 41%, O 31%, C 24%", "motion": "turns C₄H₄O₂N₂ groups"}, {"frequency_cm-1": 220, "symmetry": "Au", "relative_intensity": 6, "raman_active": false, "kinetic_energy": "N 43%, Co 33%, C 16%"}, {"frequency_cm-1": 251, "symmetry": "Au", "relative_intensity": 9, "raman_active": false, "kinetic_energy": "O 59%, C 19%", "motion": "bends C₄H₄O₂N₂ groups"}, {"frequency_cm-1": 251, "symmetry": "Ag", "relative_intensity": null, "raman_active": true, "kinetic_energy": "N 35%, O 29%, C 22%"}, {"frequency_cm-1": 301, "symmetry": "Au", "relative_intensity": 6, "raman_active": false, "kinetic_energy": "Co 37%, O 27%"}, {"frequency_cm-1": 325, "symmetry": "Au", "relative_intensity": 7, "raman_active": false, "kinetic_energy": "O 44%, Co 35%", "motion": "stretches Co–O"}, {"frequency_cm-1": 400, "symmetry": "Ag", "relative_intensity": null, "raman_active": true, "kinetic_energy": "C 38%, O 32%, N 23%", "motion": "bends C₄H₄O₂N₂ groups"}, {"frequency_cm-1": 424, "symmetry": "Au", "relative_intensity": 3, "raman_active": false, "kinetic_energy": "O 59%, C 30%", "motion": "bends C₄H₄O₂N₂ groups"}, {"frequency_cm-1": 424, "symmetry": "Ag", "relative_intensity": null, "raman_active": true, "kinetic_energy": "O 41%, C 37%, N 17%", "motion": "bends C₄H₄O₂N₂ groups"}, {"frequency_cm-1": 437, "symmetry": "Au", "relative_intensity": 1, "raman_active": false, "kinetic_energy": "C 64%, H 20%", "motion": "bends C₄H₄O₂N₂ groups"}, {"frequency_cm-1": 444, "symmetry": "Au", "relative_intensity": 0, "raman_active": false, "kinetic_energy": "C 76%, H 24%", "motion": "bends C₄H₄O₂N₂ groups"}, {"frequency_cm-1": 466, "symmetry": "Au", "relative_intensity": 5, "raman_active": false, "kinetic_energy": "O 62%, C 24%", "motion": "bends C₄H₄O₂N₂ groups"}, {"frequency_cm-1": 470, "symmetry": "Ag", "relative_intensity": null, "raman_active": true, "kinetic_energy": "C 71%, N 24%", "motion": "bends SCN groups"}, {"frequency_cm-1": 475, "symmetry": "Au", "relative_intensity": 0, "raman_active": false, "kinetic_energy": "C 63%, N 25%", "motion": "bends SCN groups"}, {"frequency_cm-1": 486, "symmetry": "Ag", "relative_intensity": null, "raman_active": true, "kinetic_energy": "C 71%, N 23%", "motion": "bends SCN groups"}, {"frequency_cm-1": 486, "symmetry": "Au", "relative_intensity": 0, "raman_active": false, "kinetic_energy": "C 70%, N 25%", "motion": "bends SCN groups"}, {"frequency_cm-1": 513, "symmetry": "Ag", "relative_intensity": null, "raman_active": true, "kinetic_energy": "O 52%, N 31%", "motion": "bends C₄H₄O₂N₂ groups"}, {"frequency_cm-1": 517, "symmetry": "Ag", "relative_intensity": null, "raman_active": true, "kinetic_energy": "O 53%, N 31%", "motion": "bends C₄H₄O₂N₂ groups"}, {"frequency_cm-1": 522, "symmetry": "Ag", "relative_intensity": null, "raman_active": true, "kinetic_energy": "O 39%, C 30%, N 21%", "motion": "bends C₄H₄O₂N₂ groups"}, {"frequency_cm-1": 545, "symmetry": "Ag", "relative_intensity": null, "raman_active": true, "kinetic_energy": "O 42%, C 31%, N 17%", "motion": "bends C₄H₄O₂N₂ groups"}, {"frequency_cm-1": 550, "symmetry": "Au", "relative_intensity": 2, "raman_active": false, "kinetic_energy": "N 53%, H 29%", "motion": "bends C₄H₄O₂N₂ groups"}, {"frequency_cm-1": 565, "symmetry": "Au", "relative_intensity": 0, "raman_active": false, "kinetic_energy": "N 55%, H 27%", "motion": "bends C₄H₄O₂N₂ groups"}, {"frequency_cm-1": 692, "symmetry": "Ag", "relative_intensity": null, "raman_active": true, "kinetic_energy": "C 82%", "motion": "bends C₄H₄O₂N₂ groups"}, {"frequency_cm-1": 702, "symmetry": "Ag", "relative_intensity": null, "raman_active": true, "kinetic_energy": "C 79%", "motion": "bends C₄H₄O₂N₂ groups"}, {"frequency_cm-1": 715, "symmetry": "Ag", "relative_intensity": null, "raman_active": true, "kinetic_energy": "N 54%, C 32%", "motion": "bends C₄H₄O₂N₂ groups"}, {"frequency_cm-1": 717, "symmetry": "Ag", "relative_intensity": null, "raman_active": true, "kinetic_energy": "N 54%, C 31%", "motion": "bends C₄H₄O₂N₂ groups"}, {"frequency_cm-1": 814, "symmetry": "Au", "relative_intensity": 29, "raman_active": false, "kinetic_energy": "O 51%, C 35%", "motion": "bends C₄H₄O₂N₂ groups"}, {"frequency_cm-1": 822, "symmetry": "Au", "relative_intensity": 17, "raman_active": false, "kinetic_energy": "O 49%, C 35%", "motion": "bends C₄H₄O₂N₂ groups"}, {"frequency_cm-1": 835, "symmetry": "Ag", "relative_intensity": null, "raman_active": true, "kinetic_energy": "H 80%, C 19%", "motion": "bends C₄H₄O₂N₂ groups"}, {"frequency_cm-1": 855, "symmetry": "Ag", "relative_intensity": null, "raman_active": true, "kinetic_energy": "H 78%, C 18%", "motion": "bends C₄H₄O₂N₂ groups"}, {"frequency_cm-1": 858, "symmetry": "Au", "relative_intensity": 3, "raman_active": false, "kinetic_energy": "N 39%, S 34%, C 21%", "motion": "stretches C–S"}, {"frequency_cm-1": 859, "symmetry": "Ag", "relative_intensity": null, "raman_active": true, "kinetic_energy": "N 38%, S 36%, C 21%", "motion": "stretches C–S"}, {"frequency_cm-1": 867, "symmetry": "Au", "relative_intensity": 4, "raman_active": false, "kinetic_energy": "H 56%, C 19%, N 18%", "motion": "bends C₄H₄O₂N₂ groups"}, {"frequency_cm-1": 876, "symmetry": "Au", "relative_intensity": 3, "raman_active": false, "kinetic_energy": "H 66%, C 18%", "motion": "bends C₄H₄O₂N₂ groups"}, {"frequency_cm-1": 896, "symmetry": "Ag", "relative_intensity": null, "raman_active": true, "kinetic_energy": "C 74%, O 17%"}, {"frequency_cm-1": 902, "symmetry": "Ag", "relative_intensity": null, "raman_active": true, "kinetic_energy": "C 75%, O 17%"}, {"frequency_cm-1": 951, "symmetry": "Ag", "relative_intensity": null, "raman_active": true, "kinetic_energy": "H 79%, C 20%", "motion": "bends C₄H₄O₂N₂ groups"}, {"frequency_cm-1": 957, "symmetry": "Au", "relative_intensity": 0, "raman_active": false, "kinetic_energy": "H 75%, C 25%", "motion": "bends C₄H₄O₂N₂ groups"}, {"frequency_cm-1": 968, "symmetry": "Ag", "relative_intensity": null, "raman_active": true, "kinetic_energy": "H 80%, C 19%", "motion": "bends C₄H₄O₂N₂ groups"}, {"frequency_cm-1": 971, "symmetry": "Au", "relative_intensity": 1, "raman_active": false, "kinetic_energy": "H 75%, C 24%", "motion": "bends C₄H₄O₂N₂ groups"}, {"frequency_cm-1": 1070, "symmetry": "Au", "relative_intensity": 4, "raman_active": false, "kinetic_energy": "C 61%, H 36%", "motion": "bends C₄H₄O₂N₂ groups"}, {"frequency_cm-1": 1077, "symmetry": "Au", "relative_intensity": 4, "raman_active": false, "kinetic_energy": "C 63%, H 36%", "motion": "bends C₄H₄O₂N₂ groups"}, {"frequency_cm-1": 1114, "symmetry": "Au", "relative_intensity": 0, "raman_active": false, "kinetic_energy": "H 66%, C 18%, N 15%", "motion": "bends C₄H₄O₂N₂ groups"}, {"frequency_cm-1": 1127, "symmetry": "Au", "relative_intensity": 0, "raman_active": false, "kinetic_energy": "H 65%, C 18%, N 16%", "motion": "bends C₄H₄O₂N₂ groups"}, {"frequency_cm-1": 1196, "symmetry": "Ag", "relative_intensity": null, "raman_active": true, "kinetic_energy": "H 83%", "motion": "bends C₄H₄O₂N₂ groups"}, {"frequency_cm-1": 1208, "symmetry": "Ag", "relative_intensity": null, "raman_active": true, "kinetic_energy": "H 83%", "motion": "bends C₄H₄O₂N₂ groups"}, {"frequency_cm-1": 1249, "symmetry": "Au", "relative_intensity": 19, "raman_active": false, "kinetic_energy": "N 54%, O 18%", "motion": "stretches N–O"}, {"frequency_cm-1": 1269, "symmetry": "Au", "relative_intensity": 44, "raman_active": false, "kinetic_energy": "N 51%, O 18%, C 16%", "motion": "stretches N–O"}, {"frequency_cm-1": 1274, "symmetry": "Au", "relative_intensity": 2, "raman_active": false, "kinetic_energy": "N 44%, C 40%", "motion": "stretches C–N antisymmetrically"}, {"frequency_cm-1": 1283, "symmetry": "Au", "relative_intensity": 0, "raman_active": false, "kinetic_energy": "C 43%, N 43%", "motion": "stretches C–N antisymmetrically"}, {"frequency_cm-1": 1294, "symmetry": "Ag", "relative_intensity": null, "raman_active": true, "kinetic_energy": "N 56%, O 27%", "motion": "stretches N–O"}, {"frequency_cm-1": 1300, "symmetry": "Ag", "relative_intensity": null, "raman_active": true, "kinetic_energy": "N 55%, O 27%", "motion": "stretches N–O"}, {"frequency_cm-1": 1338, "symmetry": "Ag", "relative_intensity": null, "raman_active": true, "kinetic_energy": "H 79%", "motion": "bends C₄H₄O₂N₂ groups"}, {"frequency_cm-1": 1349, "symmetry": "Ag", "relative_intensity": null, "raman_active": true, "kinetic_energy": "H 79%", "motion": "bends C₄H₄O₂N₂ groups"}, {"frequency_cm-1": 1476, "symmetry": "Au", "relative_intensity": 34, "raman_active": false, "kinetic_energy": "H 43%, C 36%, N 20%"}, {"frequency_cm-1": 1492, "symmetry": "Au", "relative_intensity": 16, "raman_active": false, "kinetic_energy": "H 45%, C 35%, N 19%"}, {"frequency_cm-1": 1514, "symmetry": "Au", "relative_intensity": 4, "raman_active": false, "kinetic_energy": "C 64%, H 25%", "motion": "stretches C–C"}, {"frequency_cm-1": 1518, "symmetry": "Au", "relative_intensity": 4, "raman_active": false, "kinetic_energy": "C 66%, H 23%", "motion": "stretches C–C"}, {"frequency_cm-1": 1525, "symmetry": "Ag", "relative_intensity": null, "raman_active": true, "kinetic_energy": "N 51%, C 45%", "motion": "stretches C–N antisymmetrically"}, {"frequency_cm-1": 1528, "symmetry": "Ag", "relative_intensity": null, "raman_active": true, "kinetic_energy": "N 49%, C 46%", "motion": "stretches C–N antisymmetrically"}, {"frequency_cm-1": 1664, "symmetry": "Ag", "relative_intensity": null, "raman_active": true, "kinetic_energy": "C 78%"}, {"frequency_cm-1": 1671, "symmetry": "Ag", "relative_intensity": null, "raman_active": true, "kinetic_energy": "C 79%"}, {"frequency_cm-1": 2087, "symmetry": "Au", "relative_intensity": 100, "raman_active": false, "kinetic_energy": "C 60%, N 39%", "motion": "stretches C–N"}, {"frequency_cm-1": 2099, "symmetry": "Ag", "relative_intensity": null, "raman_active": true, "kinetic_energy": "C 60%, N 39%", "motion": "stretches C–N"}, {"frequency_cm-1": 3155, "symmetry": "Au", "relative_intensity": 19, "raman_active": false, "kinetic_energy": "H 91%", "motion": "stretches C–H"}, {"frequency_cm-1": 3155, "symmetry": "Ag", "relative_intensity": null, "raman_active": true, "kinetic_energy": "H 91%", "motion": "stretches C–H"}, {"frequency_cm-1": 3202, "symmetry": "Au", "relative_intensity": 9, "raman_active": false, "kinetic_energy": "H 91%", "motion": "stretches C–H"}, {"frequency_cm-1": 3204, "symmetry": "Ag", "relative_intensity": null, "raman_active": true, "kinetic_energy": "H 91%", "motion": "stretches C–H"}, {"frequency_cm-1": 3205, "symmetry": "Au", "relative_intensity": 19, "raman_active": false, "kinetic_energy": "H 91%", "motion": "stretches C–H"}, {"frequency_cm-1": 3207, "symmetry": "Ag", "relative_intensity": null, "raman_active": true, "kinetic_energy": "H 91%", "motion": "stretches C–H"}, {"frequency_cm-1": 3225, "symmetry": "Au", "relative_intensity": 11, "raman_active": false, "kinetic_energy": "H 91%", "motion": "stretches C–H"}, {"frequency_cm-1": 3226, "symmetry": "Ag", "relative_intensity": null, "raman_active": true, "kinetic_energy": "H 91%", "motion": "stretches C–H"}]}, "structure": {"cell": {"a": 6.831, "b": 6.985, "c": 7.998, "alpha": 83.85, "beta": 65.76, "gamma": 75.52}, "sites": [["Co", "1a", 0, 0, 0], ["C", "2i", 0.1689, 0.2953, 0.6756], ["C", "2i", 0.1898, 0.9072, 0.5187], ["C", "2i", 0.1962, 1.0053, 0.3597], ["C", "2i", 0.3402, 0.5448, 0.9332], ["C", "2i", 0.4261, 0.3526, 0.9655], ["O", "2i", 0.0121, 0.181, 0.1867], ["O", "2i", 0.3375, 0.8769, 0.9367], ["N", "2i", 0.0064, 0.0957, 0.3411], ["N", "2i", 0.0874, 0.2102, 0.8132], ["N", "2i", 0.4145, 0.6924, 0.9681], ["H", "2i", 0.2159, 0.5877, 0.8771], ["H", "2i", 0.3361, 0.8318, 0.5414], ["H", "2i", 0.3479, 0.0172, 0.2449], ["H", "2i", 0.3681, 0.2308, 0.9436], ["S", "2i", 0.2848, 0.4081, 0.4873]], "relaxed_in": "r²SCAN+rVV10", "starting_structure": "a measured one from the Crystallography Open Database"}, "ground_state": {"method": "r²SCAN+rVV10", "program": "dft", "energy_above_hull_meV_per_atom": 480, "magnetic_order": "antiferromagnetic"}, "notes_on_the_results": {"notes": ["The Born charges, as means over directions and each element's atoms, are 2.72 for Co, 0.22 for C, −1.58 for O, 0.17 for N, 0.28 for H and −0.93 for S. A line's dipole needn't follow from the mean Born charges, since their principal values run from 1.59 to 3.54 for Co, from −0.48 to 3.34 for C, from −3.34 to −0.62 for O, from −2.65 to 2.69 for N, from 0.07 to 0.62 for H and from −2.00 to −0.38 for S."]}, "run_times": {"this_property": ["r²SCAN+rVV10 finite-difference Γ-point phonons with their ground state (62 atoms, 36 k-points, spin-polarised): 3.7 h on 16 vCPUs (Intel Xeon).", "r²SCAN+rVV10 single point with Berry-phase polarisation, 94 runs (62 atoms, 90 k-points, spin-polarised): 81 s to 8.3 min each on 16 vCPUs, summing to 6.5 h.", "HSE06 single point (62 atoms, 18 k-points, spin-polarised): 4.8 min on 16 vCPUs (Intel Xeon).", "HSE06 DFPT permittivity and Born charges with their ground state (62 atoms, 18 k-points, further k-points of its own for the field's response, spin-polarised): 42 min on 32 vCPUs (Intel Xeon).", "Together these used 187 vCPU-hours."]}}